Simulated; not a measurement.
{"formula": "CH3EuO7S", "space_group": "P4_1", "property": "relaxed structure and formation energy", "method": {"name": "r²SCAN+rVV10", "program": "dft", "known_error": "On molecular and organic crystals with hydrogen in our tests, none with a Hubbard U, it put 14 formation energies 0.1 eV per atom below their measured enthalpies, and made volumes 5% too small, on average. Its competing phases and elements may have used any of our builds. Put on one zero, their energies agreed within 0.13 meV per atom in nine of ten, but about one magnetic run in fifty ended in another state."}, "notes": ["The hull is built from a list of measured and predicted phases of these elements, in the same method. Most of those were relaxed by a learned potential and then loosely by DFT, which in a few left the potential's cell as it was.", "The formation energy leaves out zero-point energy, which matters with so much hydrogen.", "An organic compound can lie far above the hull and still keep, since its bonds change only over high barriers.", "The groups are judged by their atoms' distances, and leave out bonds to metals.", "A label such as H1 counts that element's sites, in the structure's order.", "Our list of phases has no other structure of this formula, so none was compared.", "r²SCAN puts Eu's filled 4f levels too high, which narrows the gap of a compound of divalent Eu or closes it, and its volume can be 5% too small. It also binds trivalent Eu too weakly, by about 0.6 eV for each Eu atom beyond its usual error, in our test against measurement.", "Beside the open 4f shell of trivalent Ce, Eu or Yb, the gap in r²SCAN+rVV10 usually opens at the 4f levels, and was 4 to 8 times too narrow in our tests on five oxides.", "r²SCAN+rVV10 can choose the wrong magnetic order, or give one to a crystal that really has none."], "caution": "Some of these results are doubtful; see the notes after them.", "values": {"formation_energy_eV_per_atom": -1.684, "energy_above_hull_meV_per_atom": 43, "cohesive_energy_eV_per_atom": 4.77, "band_gap_eV": 0.44, "gap_is_direct": true, "least_direct_gap_eV": 0.44, "density_g_per_cm3": 3.78, "volume_Å3_per_atom": 10.52, "magnetic_order": "ferromagnetic", "kind_of_order_is_decided_in_this_method": true, "net_moment_μB_per_formula_unit": 6.0, "covalent_groups_of_non_metals_per_formula_unit": {"CHO2": 1, "H2O": 1, "SO4": 1}, "dimensions_of_bonding": 3, "is_polar": true, "nearest_neighbours_Å": {"H–O": 0.97, "H–C": 1.1, "C–O": 1.26, "S–O": 1.46, "Eu–O": 2.31}, "neighbours": {"Eu": "9 O at 2.31 to 2.61 Å", "H1": "1 C at 1.10 Å", "H2": "1 O at 0.97 Å, facing 1 O at 2.05 Å (O–H···O 146°)", "H3": "1 O at 0.98 Å, facing 1 O at 1.78 Å (O–H···O 167°)", "C": "1 H at 1.10 Å and 2 O at 1.26 and 1.27 Å (O–C–O 121°)", "S": "4 O (1 at 1.46, 2 at 1.47 and 1 at 1.49 Å)", "O1 and O4": "1 C at 1.26 to 1.27 Å and 2 Eu at 2.57 to 2.61 Å", "O2, O3, O5 and O7": "1 S at 1.46 to 1.49 Å and 1 Eu at 2.31 to 2.41 Å", "O6": "2 H at 0.97 and 0.98 Å (107° apart) and 1 Eu at 2.44 Å"}, "lowest_mixture_of_other_formulas": [{"formula": "Eu2(SO4)3·8H2O", "space_group": "C2/c", "share_of_atoms": 0.591, "formation_energy_eV_per_atom": -1.539}, {"formula": "EuSO4", "space_group": "Pnma", "share_of_atoms": 0.202, "formation_energy_eV_per_atom": -2.419, "structure_is_from": "the Materials Project"}, {"formula": "Eu2(CO3)3", "space_group": "C2", "share_of_atoms": 0.101, "formation_energy_eV_per_atom": -2.217, "structure_is_by_analogy": true}, {"formula": "CO2", "space_group": "Pa-3", "share_of_atoms": 0.076, "formation_energy_eV_per_atom": -1.384, "structure_is_from": "the Materials Project"}, {"formula": "C", "share_of_atoms": 0.03}], "energy_above_that_mixture_meV_per_atom": 43}, "measured": ["Measured at an unlisted temperature: a = 6.913 Å and c = 11.596 Å (Ju et al., Inorganic Chemistry, 2012; COD 4331358). The relaxed volume is 1.3% smaller. In the measured cell, the relaxed fractional coordinates put every atom but H within 0.10 Å of its measured place, and every H within 0.38 Å. A measured place of H is often rough, above all where it was found with X-rays, which hardly see H and put it too near the atom that it is bonded to.", "Measured: volume 10.66 Å³/atom (296 K, diffraction)."], "structure": {"cell": {"a": 6.905, "c": 11.47}, "sites": [["Eu", "4a", 0.1213, 0.3785, 0], ["H", "4a", 0.0458, 0.8724, 0.043], ["H", "4a", 0.1789, 0.6074, 0.2224], ["H", "4a", 0.3879, 0.5524, 0.1798], ["C", "4a", 0.1301, 0.8757, 0.9621], ["S", "4a", 0.2251, 0.386, 0.6885], ["O", "4a", 0.037, 0.8223, 0.668], ["O", "4a", 0.0962, 0.385, 0.7905], ["O", "4a", 0.1102, 0.4225, 0.5829], ["O", "4a", 0.1741, 0.7182, 0.9135], ["O", "4a", 0.1986, 0.6798, 0.4229], ["O", "4a", 0.257, 0.5833, 0.1533], ["O", "4a", 0.3748, 0.5403, 0.7019]], "relaxed_in": "r²SCAN+rVV10", "before_relaxation": {"source": "a measured one from the Crystallography Open Database", "space_group": "P4_1", "cell": {"a": 6.913, "c": 11.596}, "sites": [["Eu", "4a", 0.116, 0.3735, 0], ["H", "4a", 0.1, 0.868, 0.0414], ["H", "4a", 0.182, 0.581, 0.2094], ["H", "4a", 0.374, 0.531, 0.1864], ["C", "4a", 0.1207, 0.87, 0.9629], ["S", "4a", 0.2262, 0.3878, 0.6932], ["O", "4a", 0.0335, 0.8296, 0.6703], ["O", "4a", 0.0993, 0.3798, 0.7947], ["O", "4a", 0.1083, 0.4306, 0.5914], ["O", "4a", 0.1631, 0.7154, 0.9157], ["O", "4a", 0.2043, 0.6775, 0.4261], ["O", "4a", 0.2583, 0.5717, 0.1528], ["O", "4a", 0.3714, 0.5442, 0.7092]]}}, "notes_on_the_results": {"notes": ["DFT reaches this structure both by itself and after a learned potential has taken the relaxation's first steps. No distortion of lower symmetry was looked for, except any that an order of spins or orbitals brings, so the crystal may be unstable against one.", "Through its 9 O, Eu shares corners with 4 Eu and 4 S. Through its 4 O, S shares corners with 4 Eu. That count leaves out C.", "The formation energy is relative to distorted bcc Eu (antiferromagnetic in r²SCAN+rVV10), H₂ molecules, graphite, orthorhombic S₈ and O₂ molecules.", "The relaxed crystal is itself among the listed phases, and the Materials Project or the COD lists a sample in its space group.", "Its Eu has a moment of about 6 μB, which marks it as trivalent, or nearly so. The real trivalent ion has no moment in its ground state, since its orbital moment, which is left out here, cancels its spin. r²SCAN+rVV10 also puts its one empty majority-spin 4f level at or just above the Fermi level, which closes any real gap or makes it far too narrow.", "The band gap is direct, at X. Both edges of the gap belong to the majority spin. The conduction bands are as low at M, to within 0.01 eV."]}, "run_times": {"relaxation_and_ground_state": ["The learned potential PET-OMat, first guess at the structure, which DFT may not use (52 atoms): 20 s on 4 vCPUs (AMD EPYC).", "r²SCAN+rVV10 single point, 19 runs (spin-polarised): from 17 s (52 atoms, 16 k-points) to 2.5 min (52 atoms, 128 k-points) on 16 vCPUs, summing to 16 min.", "r²SCAN+rVV10 relaxation, 2 runs (52 atoms, spin-polarised): 54 s (16 k-points, 8 steps) and 83 s (36 k-points, 10 steps) on 16 vCPUs (AMD EPYC).", "r²SCAN+rVV10 single point with band energies, 2 runs (52 atoms, 96 k-points, spin-polarised): 66 s (bands at 15 k-points) and 2.2 min (bands at 51 k-points) on 16 vCPUs (AMD EPYC).", "Together these used 5.8 vCPU-hours."]}}